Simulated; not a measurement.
{"formula": "MnSc2O4", "space_group": "Fd-3m", "property": "electric field gradients and quadrupole couplings", "method": {"name": "r²SCAN+U (U = 1.7 eV on Mn)", "program": "dft", "known_error": "In our tests on 74 crystals, none a known magnet or with a U, 83 quadrupole couplings lay typically 10% from the measured ones, but small ones can be far off, and in four salts with nearly degenerate d orbitals Fe's Mössbauer splittings were mostly 1.6 to 3 times too large."}, "notes": ["The gradients are for atoms at rest. Vzz is the tensor's principal value of largest size. A coupling is the size of eQVzz/h, for the isotope's tabulated quadrupole moment Q (Stone, IAEA, INDC(NDS)-0833, 2021).", "The gradients are those of the magnetic state, whose order, uneven filling of the orbitals or slight distortion can give a site a gradient or an asymmetry that the structure's symmetry forbids. Where it makes a site's atoms differ, the largest is given. An NQR line leaves out the hyperfine field of that order, which would split it.", "The remaining notes are on the crystal's structure and ground state.", "In our tests on oxides of divalent Mn or Ni, the gap in r²SCAN with a U was mostly too narrow, by up to 1.8 eV.", "r²SCAN+U can choose the wrong magnetic order, or give one to a crystal that really has none."], "structure": {"origin_choice": 2, "cell": {"a": 8.842}, "sites": [["Mn", "8a", 0.125, 0.125, 0.125], ["Sc", "16d", 0.5, 0.5, 0.5], ["O", "32e", 0.2614, 0.2614, 0.2614]], "relaxed_in": "r²SCAN+U (U = 1.7 eV on Mn)", "starting_structure": "a calculated one from the Open Quantum Materials Database"}, "values": {"sites": {"Mn": {"Vzz_1e21_V_per_m2": 0.0}, "Sc": {"Vzz_1e21_V_per_m2": -1.79, "asymmetry": 0.0, "Vzz_axis": "along ⟨111⟩", "isotope": "45Sc", "quadrupole_coupling_size_MHz": 9.53, "highest_NQR_line_MHz": 2.04}, "O": {"Vzz_1e21_V_per_m2": 2.12, "asymmetry": 0.0, "isotope": "17O", "quadrupole_coupling_size_MHz": 1.31, "highest_NQR_line_MHz": 0.394}}}, "ground_state": {"method": "r²SCAN+U", "program": "dft", "energy_above_hull_meV_per_atom": 0, "magnetic_order": "antiferromagnetic"}, "notes_on_the_results": {"notes": ["Among the atoms of Sc, Vzz lies along 4 different directions."]}, "run_times": {"this_property": ["r²SCAN+U single point with electric field gradients (14 atoms, 6×6×6 k-mesh, spin-polarised): 16 s on 4 vCPUs (AMD EPYC)."]}}